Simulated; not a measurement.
{"formula": "TiTaFe2Ir2Al2", "space_group": "P-4m2", "property": "electric field gradients and quadrupole couplings", "method": {"name": "r²SCAN", "program": "dft", "known_error": "These runs use the DFT code's usual PAW data, as the ground state did."}, "notes": ["The gradients are for atoms at rest. Vzz is the tensor's principal value of largest size. A coupling is the size of eQVzz/h, for the isotope's tabulated quadrupole moment Q (Stone, IAEA, INDC(NDS)-0833, 2021). A site's number counts its element's sites in the structure's order.", "Spin–orbit coupling is left out, which can move the gradients at and beside Ta and Ir. In our tests it moved some heavy elements' by next to nothing, and Bi's in Bi₂Se₃ by over half.", "The gradients are those of the magnetic state, whose order, uneven filling of the orbitals or slight distortion can give a site a gradient or an asymmetry that the structure's symmetry forbids. Where it makes a site's atoms differ, the largest is given. An NQR line leaves out the hyperfine field of that order, which would split it.", "The remaining notes are on the crystal's structure and ground state.", "r²SCAN puts the magnetic metals Cr, Fe and Co too low in energy beside many of their compounds, so one that has been made can seem unstable, most of all where that element is among its competing phases.", "r²SCAN can give a metal moments that are too large, or that the real one lacks, and can choose the wrong order."], "caution": "Some of these results are doubtful; see the notes after them.", "values": {"sites": {"Ti": {"Vzz_1e21_V_per_m2": 0.11, "asymmetry": 0.7, "isotope": "49Ti", "quadrupole_coupling_size_MHz": 0.646, "highest_NQR_line_MHz": 0.131}, "Ta": {"Vzz_1e21_V_per_m2": 0.75, "asymmetry": 0.42, "isotope": "181Ta", "quadrupole_coupling_size_MHz": 57.2, "highest_NQR_line_MHz": 12.0}, "Fe": {"Vzz_1e21_V_per_m2": 1.23, "asymmetry": 0.23}, "Ir": {"Vzz_1e21_V_per_m2": 1.63, "asymmetry": 0.82, "Vzz_axis": "at right angles to c", "isotope": "191Ir", "quadrupole_coupling_size_MHz": 32.2, "highest_NQR_line_MHz": 17.8}, "Al1": {"Vzz_1e21_V_per_m2": -0.18, "asymmetry": 0.23, "isotope": "27Al", "quadrupole_coupling_size_MHz": 0.65, "highest_NQR_line_MHz": 0.193}, "Al2": {"Vzz_1e21_V_per_m2": -0.07, "asymmetry": 0.45, "isotope": "27Al", "quadrupole_coupling_size_MHz": 0.257, "highest_NQR_line_MHz": 0.074}}}, "structure": {"cell": {"a": 4.306, "c": 5.944}, "sites": [["Ti", "1a", 0, 0, 0], ["Ta", "1c", 0.5, 0.5, 0.5], ["Fe", "2g", 0, 0.5, 0.2483], ["Ir", "2g", 0, 0.5, 0.7518], ["Al", "1b", 0.5, 0.5, 0], ["Al", "1d", 0, 0, 0.5]], "relaxed_in": "r²SCAN", "starting_structure": "a calculated one from the Open Quantum Materials Database"}, "ground_state": {"method": "r²SCAN", "program": "dft", "energy_above_hull_meV_per_atom": 5, "magnetic_order": "antiferromagnetic"}, "notes_on_the_results": {"notes": ["By Löwdin's projections in the DFT code, Ir's d orbitals hold 8.03 electrons, and dxy + dx²−y² − (dxz + dyz)/2 − dz² is −0.05, with z along the axis of Vzz. These counts move charge from anions to cations, so they compare only between sites with like neighbours, and to about 0.03 electron. A positive imbalance makes Vzz more positive, but uneven p orbitals, which aren't counted, often outweigh it.", "The gradient at Ir is less sure than the known error says.", "At Ti, Ta, Fe, Al1 and Al2, a coarser mesh of k-points may change the gradient by up to a quarter, or by 0.04 × 10²¹ V/m² where it is small.", "Where the asymmetry is near 1, Vzz's sign and axis say little."]}, "run_times": {"this_property": ["r²SCAN single point with electric field gradients (16 atoms, 864 k-points, spin-polarised): 5.4 min on 16 vCPUs (Intel Xeon).", "r²SCAN single point with electric field gradients on a coarser k-mesh as a check (16 atoms, 432 k-points, spin-polarised): 1.9 min on 16 vCPUs (Intel Xeon).", "r²SCAN single point (16 atoms, 432 k-points, spin-polarised): 1.8 min on 16 vCPUs (AMD EPYC).", "Together these used 2.4 vCPU-hours."]}}